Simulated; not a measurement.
{"formula": "Zn2SiS4", "space_group": "I-42m", "property": "dielectric response", "method": {"name": "r²SCAN perturbation theory, at 0 K", "program": "dft", "known_error": "In our tests against measurements, in r²SCAN, electronic permittivities of main-group and closed-shell compounds were typically 4% too high (65 crystals), and static ones under 20 were 4% off (85, mostly measured at room temperature)."}, "notes": ["The indices and the reflectance, at normal incidence, hold well below the gap and above the vibrations, and the polarisability is by Clausius and Mossotti's relation. A single permittivity is a mean over directions, and the single index and the reflectance follow from the mean electronic permittivity. The principal indices are listed lowest first, and the birefringence is their spread.", "Tensors have x along a and y in the plane of a and b, and a Born tensor is that of the atom at its site's listed position, with a row for each direction of the field.", "The listed frequencies are harmonic, at Γ and transverse, with each degenerate set given once. Stability away from Γ wasn't calculated.", "The static permittivity is for a cell that keeps its shape, so it leaves out any part from a piezoelectric strain.", "The remaining notes are on the crystal's structure and ground state.", "The gap in r²SCAN is typically 20 to 30% too narrow, by our tests."], "caution": "Some of these results are doubtful; see the notes after them.", "structure": {"cell": {"a": 5.47, "c": 9.676}, "sites": [["Zn", "4d", 0, 0.5, 0.25], ["Si", "2a", 0, 0, 0], ["S", "8i", 0.2352, 0.2352, 0.1146]], "relaxed_in": "r²SCAN", "starting_structure": "a calculated one, made by putting other elements into a structure from the Materials Project or the Crystallography Open Database and relaxing it with the learned potential PET-OMat"}, "values": {"static_permittivity": 8.04, "electronic_permittivity": 5.12, "ionic_permittivity": 2.92, "refractive_index": 2.26, "principal_refractive_indices": [2.256, 2.256, 2.277], "birefringence": 0.02, "reflectance_below_the_gap": 0.15, "electronic_polarisability_Å3_per_formula_unit": 20.0, "static_permittivity_tensor": [[7.95, 0, 0], [0, 7.95, 0], [0, 0, 8.22]], "electronic_permittivity_tensor": [[5.09, 0, 0], [0, 5.09, 0], [0, 0, 5.18]], "born_charges_e": [{"site": "Zn", "mean": 2.05, "tensor": [[2.1, 0.34, 0], [-0.34, 2.1, 0], [0, 0, 1.95]]}, {"site": "Si", "mean": 2.86, "tensor": [[2.68, 0, 0], [0, 2.68, 0], [0, 0, 3.23]]}, {"site": "S", "mean": -1.74, "tensor": [[-1.72, 0.11, -0.48], [0.11, -1.72, -0.48], [-0.55, -0.55, -1.78]]}], "infrared_active_frequencies_cm-1": [107, 146, 224, 252, 256, 329, 479, 527], "permittivity_that_each_adds": [0.54, 0.28, 0.65, 0.04, 0.26, 0.47, 0.32, 0.36], "other_optical_frequencies_cm-1": [102, 227, 298, 352, 401], "highest_polar_longitudinal_frequency_cm-1": 557}, "ground_state": {"method": "r²SCAN", "program": "dft", "energy_above_hull_meV_per_atom": 5, "magnetic_order": "none"}, "notes_on_the_results": {"notes": ["The k-mesh may be coarse for the vibrations. It wasn't refined further, since a small error in their forces would change the static permittivity by under 4%.", "Of the 2.92 that the ions add to the mean permittivity, 0.65 comes from the vibration at 224 cm⁻¹ (kinetic energy 66% S and 33% Zn), 0.54 from that at 107 cm⁻¹ (51% S and 48% Zn) and 0.47 from that at 329 cm⁻¹ (82% S and 12% Zn). The polar vibrations' mean frequency, weighted by what each adds and taken over inverse squares, is 186 cm⁻¹.", "The lowest optical vibration's kinetic energy is 91% Zn, and the highest one's 63% Si and 37% S."]}, "run_times": {"this_property": ["r²SCAN DFPT Γ-point phonons, permittivity and Born charges with their ground state (7 atoms, 75 k-points, further k-points of its own for the field's response): 72 s on 4 vCPUs (Intel Xeon Platinum 8259CL)."]}}